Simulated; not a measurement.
{"formula": "C30H36B2O4", "space_group": "P-1", "property": "band gap", "method": {"name": "HSE06, without phonons or spin–orbit coupling, but for the values that name the coupling", "program": "dft", "known_error": ""}, "notes": ["HSE06's band edges were sought on its k-mesh, at points where the ground state's bands lie at or near their edges, and where its own levels pointed to a narrower gap. So a place that symmetry doesn't fix is usually taken from those bands, and is only rough.", "Coordinates of k are in the reciprocal axes of the conventional cell."], "structure": {"cell": {"a": 4.71, "b": 9.714, "c": 13.9, "alpha": 74.89, "beta": 82.77, "gamma": 83.98}, "sites": [["C", "2i", 0.0067, 0.2596, 0.0206], ["C", "2i", 0.0365, 0.6326, 0.8293], ["C", "2i", 0.1045, 0.5868, 0.6568], ["C", "2i", 0.1599, 0.7846, 0.052], ["C", "2i", 0.1774, 0.8926, 0.3735], ["C", "2i", 0.1847, 0.6557, 0.9145], ["C", "2i", 0.2328, 0.5626, 0.7565], ["C", "2i", 0.2777, 0.8222, 0.2993], ["C", "2i", 0.295, 0.0131, 0.3809], ["C", "2i", 0.2895, 0.4066, 0.5529], ["C", "2i", 0.304, 0.5377, 0.577], ["C", "2i", 0.3799, 0.0075, 0.7665], ["C", "2i", 0.5003, 0.8696, 0.2277], ["C", "2i", 0.4864, 0.3731, 0.4764], ["C", "2i", 0.4797, 0.9378, 0.6915], ["H", "2i", 0.0257, 0.8477, 0.0972], ["H", "2i", 0.0515, 0.2628, 0.2126], ["H", "2i", 0.0968, 0.4644, 0.33], ["H", "2i", 0.0511, 0.7019, 0.6292], ["H", "2i", 0.1084, 0.1643, 0.0693], ["H", "2i", 0.1496, 0.4303, 0.1406], ["H", "2i", 0.1836, 0.3228, 0.9796], ["H", "2i", 0.2193, 0.0656, 0.4402], ["H", "2i", 0.2539, 0.6909, 0.1038], ["H", "2i", 0.2623, 0.5529, 0.9618], ["H", "2i", 0.2023, 0.967, 0.8204], ["H", "2i", 0.2734, 0.4477, 0.7893], ["H", "2i", 0.3353, 0.8489, 0.0113], ["H", "2i", 0.3765, 0.7136, 0.8826], ["H", "2i", 0.3775, 0.8444, 0.6885], ["H", "2i", 0.4426, 0.6075, 0.7423], ["H", "2i", 0.4208, 0.1864, 0.8293], ["H", "2i", 0.4768, 0.2714, 0.4584], ["B", "2i", 0.0677, 0.2968, 0.603], ["O", "2i", 0.0392, 0.1794, 0.5654], ["O", "2i", 0.1274, 0.704, 0.3127]], "relaxed_in": "r²SCAN+rVV10", "starting_structure": "a measured one from the Crystallography Open Database"}, "values": {"band_gap_eV": 3.93, "gap_type": "indirect", "valence_top_at": "near k = (0.41, 0.24, 0.67)", "conduction_bottom_at": "zone-boundary point k = (0, 0.5, 0)", "least_direct_gap_eV": 4.03, "least_direct_gap_at": "zone-boundary point k = (0.5, 0, 0.5)", "band_gap_with_spin_orbit_eV": 3.94}, "ground_state": {"method": "r²SCAN+rVV10", "program": "dft", "energy_above_hull_meV_per_atom": 143, "band_gap_eV": 3.22, "magnetic_order": "none"}, "notes_on_the_results": {"notes": ["The gap with spin–orbit coupling is HSE06's, plus the 0.01 eV that the coupling adds to the gap in r²SCAN on this structure.", "The remaining notes are on the crystal's structure and ground state.", "Its volume ends 6% smaller than in the measured structure from which it began. The calculation leaves out thermal and zero-point expansion."]}, "run_times": {"this_property": ["HSE06 single point with band energies (72 atoms, 12 k-points, bands at 6 k-points): 44 s on 32 vCPUs (Intel Xeon).", "r²SCAN single point, 2 runs (72 atoms): 6 s (20 k-points) and 62 s (80 k-points) on 16 vCPUs.", "r²SCAN single point with band energies, 2 runs (72 atoms, 20 k-points): 29 s (bands at 30 k-points) and 36 s (bands at 101 k-points) on 16 vCPUs (Intel Xeon).", "r²SCAN+SOC single point with band energies (72 atoms, 20 k-points, with a search for the band edges over many further k-points): 29 s on 16 vCPUs (Intel Xeon).", "Together these used 67 vCPU-minutes.", "Of these, the runs added for a study of the band edges with spin–orbit coupling (methods run: r²SCAN, r²SCAN+SOC) used 43 vCPU-minutes.", "A calculation may also rest on runs that weren't added for it."]}}